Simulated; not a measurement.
{"formula": "Ba2Ir5B4", "space_group": "Fmmm", "property": "Bader charges", "method": {"name": "r²SCAN, with Bader's analysis of the density", "program": "our DFT code", "known_error": "In our tests on over 100 crystals, our DFT code's and VASP's mean charges of an element differed by 0.01 e in the median, and by about 0.3 e at most, in perchlorates, where our DFT code's match a calculation with all the electrons."}, "notes": ["Sites are numbered by element in the order of the structure's list, and are given only where an element's atoms differ by 0.05 e or more.", "A Bader charge is not an oxidation state: in a salt it's usually smaller, and in an alloy it also counts how the atoms share the space.", "Our own script averages the atoms' charges, and gives any maximum of the density on a bond between two like atoms of a non-metal or metalloid to those atoms.", "Electrons between the atoms, as in an electride, count as an atom's unless the density has a maximum there.", "The values leave out spin–orbit coupling."], "values": {"mean_charges_e": {"Ba": 1.27, "Ir": -0.52, "B": 0.01}, "charges_of_unlike_sites_e": {"Ir1": -0.6, "Ir2": -0.43, "Ir3": -0.57}, "mean_basin_volumes_Å3": {"Ba": 21.1, "Ir": 18.4, "B": 8.2}}, "structure": {"cell": {"a": 5.639, "b": 10.473, "c": 11.314}, "sites": [["Ba", "8i", 0, 0, 0.3555], ["Ir", "4a", 0, 0, 0], ["Ir", "8e", 0.25, 0.25, 0], ["Ir", "8f", 0.25, 0.25, 0.25], ["B", "16m", 0, 0.1669, 0.1268]], "relaxed_in": "r²SCAN", "starting_structure": "a calculated one, made by putting other elements into a structure from the Materials Project or the Crystallography Open Database and relaxing it with the learned potential PET-OMat"}, "ground_state": {"method": "r²SCAN", "program": "our DFT code", "energy_above_hull_meV_per_atom": 11, "magnetic_order": "none"}, "repeats": [{"of": "Bader's analysis", "report": ["The program critic2 divided VASP's r²SCAN density of our DFT code's structure among the atoms by Bader's method.", "Bader charges, in e, as each element's mean: Ba +1.26, Ir −0.54 and B +0.04.", "Where an element's atoms differ, their charges by site are: Ir1 −0.61, Ir2 −0.45 and Ir3 −0.59."]}], "run_times": {"this_property": ["Our DFT code, r²SCAN single point with Bader charges (11 atoms, 640 k-points): 21 s on 16 vCPUs (AMD EPYC)."]}}